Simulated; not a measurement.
{"formula": "ThS2", "space_group": "Fm-3m", "property": "spin–orbit splittings at the band edges", "method": {"name": "r²SCAN with spin–orbit coupling", "program": "dft", "known_error": "In our tests on 11 semiconductors with no atom heavier than tellurium, r²SCAN's split-off energies were typically 5% under the measured ones (in Carrier and Wei, arXiv:cond-mat/0403409), while its gaps are usually too narrow, and its spin splittings have had only one test against measurement (Sakano et al., arXiv:1205.3005)."}, "notes": ["The bands, and so the gap, were made self-consistent with spin–orbit coupling, with no atom moved.", "The crystal has an inversion, which with time reversal keeps every level twofold, so no band's spins are split.", "Coordinates of k are in the reciprocal axes of the conventional cell.", "The remaining notes are on the crystal's structure and ground state.", "The gap in r²SCAN is typically 20 to 30% too narrow, by our tests."], "structure": {"cell": {"a": 6.68}, "sites": [["Th", "4a", 0, 0, 0], ["S", "8c", 0.25, 0.25, 0.25]], "relaxed_in": "r²SCAN", "starting_structure": "a calculated one from the Alexandria database"}, "values": {"r²SCAN_gap_without_the_coupling_eV": 2.93, "r²SCAN_gap_with_the_coupling_eV": 2.94, "valence_top_at": "near k = (0.44, 0.44, 0)", "conduction_bottom_at": "X", "valence_spin_splitting_meV": 0, "valence_spin_splitting_coefficient_α_eV_Å": 0, "conduction_spin_splitting_meV": 0, "conduction_spin_splitting_coefficient_α_eV_Å": 0}, "ground_state": {"method": "r²SCAN", "program": "dft", "energy_above_hull_meV_per_atom": 0, "magnetic_order": "none"}, "notes_on_the_results": {"notes": ["Without the coupling, neither edge is a threefold level that lies clear of the other bands, so no split-off energy is given."]}, "run_times": {"this_property": ["r²SCAN+SOC single point with band energies (3 atoms, 5×5×5 k-mesh, with a search for the band edges over many further k-points): 6 s on 4 vCPUs (Intel Xeon)."]}}